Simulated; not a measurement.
{"formula": "LaCrZr2N4", "space_group": "Cmcm", "property": "relaxed structure and formation energy", "method": {"name": "r²SCAN", "program": "dft", "known_error": "On magnetic metals in our tests, it missed measured formation enthalpies by 0.08 eV per atom and volumes by 2% on average. Its competing phases and elements may have used any of our builds. Put on one zero, their energies agreed within 0.13 meV per atom in nine of ten, but about one magnetic run in fifty ended in another state."}, "notes": ["A learned potential took the relaxation's first steps, and DFT finished it. No distortion of lower symmetry was looked for, except any that an order of spins or orbitals brings, so the crystal may be unstable against one.", "The hull is built from a list of measured and predicted phases of these elements, in the same method. Most of those were relaxed by a learned potential and then loosely by DFT, which in a few left the potential's cell as it was.", "In our tests the cohesive energies of 22 transition metals missed by 0.4 eV per atom on average, and a compound carries its elements' errors in proportion.", "The states at the Fermi level are averaged over about 0.1 eV.", "A label such as N1 counts that element's sites, in the structure's order.", "Our list of phases has no other structure of this formula, so none was compared.", "r²SCAN can give a metal moments that are too large, or that the real one lacks, and can choose the wrong order.", "r²SCAN puts the magnetic metals Cr, Fe and Co too low in energy beside many of their compounds, so this crystal's energy above the hull may be too high."], "structure": {"cell": {"a": 3.302, "b": 11.336, "c": 11.177}, "sites": [["La", "4c", 0, 0.0969, 0.25], ["Cr", "4c", 0, 0.8327, 0.25], ["Zr", "8f", 0, 0.3697, 0.0448], ["N", "4a", 0, 0, 0], ["N", "4c", 0, 0.4268, 0.25], ["N", "8f", 0, 0.2673, 0.615]], "relaxed_in": "r²SCAN", "before_relaxation": {"source": "a calculated one from the Alexandria database", "space_group": "Cmcm", "cell": {"a": 3.307, "b": 11.361, "c": 11.153}, "sites": [["La", "4c", 0, 0.0925, 0.25], ["Cr", "4c", 0, 0.8314, 0.25], ["Zr", "8f", 0, 0.3687, 0.0448], ["N", "4a", 0, 0, 0], ["N", "4c", 0, 0.4224, 0.25], ["N", "8f", 0, 0.2645, 0.6167]]}}, "values": {"formation_energy_eV_per_atom": -1.526, "energy_above_hull_meV_per_atom": 64, "cohesive_energy_eV_per_atom": 6.27, "band_gap_eV": 0.0, "states_at_fermi_level_per_eV_per_atom": 0.25, "unenhanced_sommerfeld_coefficient_mJ_per_K2_per_mol_of_atoms": 0.59, "density_g_per_cm3": 6.82, "volume_Å3_per_atom": 13.07, "magnetic_order": "antiferromagnetic", "kind_of_order_is_decided_in_this_method": true, "net_moment_μB_per_formula_unit": 0.0, "dimensions_of_bonding": 3, "is_polar": false, "nearest_neighbours_Å": {"Cr–N": 1.89, "Zr–N": 2.13, "La–N": 2.54}, "neighbours": {"La": "8 N (2 at 2.54, 4 at 2.72 and 2 at 3.00 Å), 3 Cr (1 at 3.00 and 2 at 3.14 Å), 2 La at 3.30 Å and 4 Zr at 3.70 Å", "Cr": "4 N (2 at 1.89 and 2 at 1.97 Å), 4 Zr at 2.86 Å and 3 La (1 at 3.00 and 2 at 3.14 Å) [CrN₄ tetrahedron, angles 106 to 114°]", "Zr": "6 N at 2.13 to 2.40 Å, 2 Cr at 2.86 Å, 5 Zr (1 at 3.12, 2 at 3.30 and 2 at 3.33 Å) and 2 La at 3.70 Å [ZrN₆ octahedron, uneven bonds, angles 82 to 100°]", "N1": "4 Zr at 2.27 Å and 2 La at 3.00 Å", "N2": "2 Cr at 1.97 Å (114° apart), 2 Zr at 2.38 Å and 2 La at 2.54 Å", "N3": "1 Cr at 1.89 Å, 3 Zr (1 at 2.13 and 2 at 2.40 Å) and 2 La at 2.72 Å"}, "shortest_distances_of_other_pairs_Å": {"Cr–Cr": 3.3}, "lowest_mixture_of_other_formulas": [{"formula": "LaZr4N6", "space_group": "Cmcm", "share_of_atoms": 0.458, "formation_energy_eV_per_atom": -1.876, "structure_is_from": "Alexandria"}, {"formula": "LaZrN2", "space_group": "R-3m", "share_of_atoms": 0.333, "formation_energy_eV_per_atom": -1.759, "structure_is_from": "Alexandria"}, {"formula": "CrN", "space_group": "Fm-3m", "share_of_atoms": 0.167, "formation_energy_eV_per_atom": -0.862, "structure_is_from": "the Materials Project"}, {"formula": "Cr", "share_of_atoms": 0.042}], "energy_above_that_mixture_meV_per_atom": 64}, "notes_on_the_results": {"notes": ["Through its 8 N, La shares faces with 2 La, edges with 3 Cr and 10 Zr, and corners with 2 La, 2 Cr and 4 Zr. Through its 4 N, Cr shares edges with 3 La and 4 Zr, and corners with 2 La, 2 Cr (Cr–N–Cr 114°) and 2 Zr. Through its 6 N, Zr shares edges with 5 La, 2 Cr and 5 Zr, and corners with 2 La, 1 Cr and 3 Zr (Zr–N–Zr 148 to 180°).", "The formation energy is relative to double hcp La, antiferromagnetic bcc Cr, ω-Zr (lower in r²SCAN than its usual form) and N₂ molecules.", "It has no gap, as the valence and conduction bands overlap, by at least 0.34 eV."]}, "run_times": {"relaxation_and_ground_state": ["The learned potential PET-OMat, first guess at the structure, which DFT may not use (16 atoms): 11 s on 4 vCPUs (AMD EPYC).", "r²SCAN single point, 3 runs (16 atoms): from 16 s to 21 s (both of those: 48 k-points, spin-polarised) on 4 vCPUs (AMD EPYC), summing to 58 s.", "r²SCAN single point, 23 runs (spin-polarised): from 10 s (16 atoms, 324 k-points, light settings) to 72 s (64 atoms, 72 k-points, light settings) on 16 vCPUs (AMD EPYC), summing to 12 min.", "r²SCAN relaxation, 6 runs (spin-polarised): from 17 s (16 atoms, 192 k-points, 6 steps) to 66 s (32 atoms, 100 k-points, 7 steps) on 16 vCPUs (AMD EPYC), summing to 4.5 min.", "r²SCAN single point with band energies, 3 runs (32 atoms, 264 k-points, spin-polarised): from 38 s (bands at 14 k-points) to 94 s (bands at 129 k-points) on 16 vCPUs (AMD EPYC), summing to 3.0 min.", "Together these used 5.3 vCPU-hours."]}}